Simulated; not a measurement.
{"fragment": "SiH3CH3", "formula": "SiCH6", "covered_by": "PF3*, 2 in the cell, or 1.7 a nm²", "face": "NiSi₂(111)", "about": "Part of a network of reactions for the thermal atomic layer deposition of NiSi2 on itself. The slab was cut from the crystal at rev-vdW-DF2's lattice (a = 5.437 Å), and is 10.9 Å thick, with its lowest 50% of atoms held and Si outermost. In rev-vdW-DF2 it had the lowest surface energy of 18 endings of 9 low-index faces that aren't polar, each in its smallest cell, at chemical potentials midway between those of the film's equilibria with its two neighbouring solids. In rev-vdW-DF2's tests of this slab with Cl, CO and an adatom, a finer k-mesh than the energies' moved an energy of adsorption by up to 0.02 eV (2.5%), a wider cell (where the site was the same) by 0.009 eV (1.1%), and more held layers by 0.01 eV (1.2%), where the percentages are of those energies' mean size.", "method": "Plane-wave PAW DFT in our DFT code. rev-vdW-DF2 made the structures and vibrations, from starts that learned potentials proposed, and r²SCAN+rVV10, optB88-vdW and RPBE are single points on those structures. optB88-vdW is close kin to rev-vdW-DF2, so their agreement shows little. RPBE has no dispersion, so it binds large fragments too weakly, to the slab and to each other. A star marks what is adsorbed. Energies are electronic, with no zero-point energy unless they say so. PET-MAD ran with D3 dispersion. The slab is Ni36Si72, with its lowest 54 atoms held, in a cell of 1.15 nm² by 30 Å, with a dipole correction. Its k-mesh is 2×2 shifted for structures and 3×3 shifted for energies, which are extrapolated from a Gaussian smearing of 0.2 eV. Each energy had a search for lower electronic states. rev-vdW-DF2's also tested for a magnet, and the other methods have spin only where it found one. In a bond or a structure the slab's atoms are marked (s) and the layer's (l), and z is from the slab's highest atom under the layer alone. Atoms count as bonded within 1.22 times the sum of their covalent radii plus 0.1 Å, and hollows of different stacking aren't told apart. Wavenumbers are with the slab held still, so by the reduced mass the stretch of a bond to one of its atoms is too low, by up to about half where that atom is much the lighter. The layer is held still too, so the stretch of a heavy atom's bond to one of its light atoms can be several times too low. The layer's copies are spectators, and whatever the equation names is added to them. Every structure has that same count, which stay whole on the slab but are arranged anew, and its energy is taken against the layer alone, as its own search arranged it, which needn't be the lowest way. What is added can squeeze the spectators into the rest of a small cell, which can cost more than on a wide face at this coverage. Only a metal atom that is added, bare or in a complex, may bond to spectators, and not if one of its ligands is their like. Any other bond to one counts as another species, and so as another step. Whether such a layer would form, or last at a process's temperature, isn't tested here.", "the_layer_alone_in_rev-vdW-DF2": {"copies_by_their_bonds": {"P to 1 Si": 2}}, "known_errors": ["Against 9 binding energies of H, O and small molecules on Ru, Rh and Ir, derived from measurements, the mean absolute error was 0.33 eV (29% of the mean size) in rev-vdW-DF2, 0.49 (43%) in r²SCAN+rVV10, 0.33 (29%) in optB88-vdW and 0.29 (25%) in RPBE. In rev-vdW-DF2, all of them were too strong. RPBE's error is mostly that of NH₃ and two alkanes, which it binds too weakly or not at all. In rev-vdW-DF2, 7 differences between them of over 0.2 eV (0.61 on average) were 25% off, and 100% had the right sign. So rev-vdW-DF2 missed our pass mark (0.2 eV and 25%, with differences under 50% off and 85% right in sign). Trends between faces are barely tested. No measured case had a halogen, a precursor or a large ligand, or was on Mo or a compound.", "That check is of clean faces. Among spectators only two values were checked, water's binding among O on Ru and CO's barrier to burning among O on Rh (with 0.44 of a layer, against the measured 0.5), and the mean absolute error was 0.18 eV (20% of the mean size) in rev-vdW-DF2, 0.33 (37%) in r²SCAN+rVV10, 0.18 (21%) in optB88-vdW and 0.27 (30%) in RPBE. These are too few for a pass.", "A lower arrangement may exist. A fragment that is no step's reactant has seldom had such a start.", "Of 161 random states and tops on covered faces, a search twice as long from another seed found one lower by over 0.1 eV for 29 (18%), by 1.12 eV at most, and only a higher one for 25. It found one for 1 of the 2 that had none.", "In 14 random cases with no spin in the narrower cells, VASP's r²SCAN+rVV10 gave the saddles' heights over their two ends within 0.008 eV of this program's on average (1.0% of their mean size), and 0.04 eV at worst."], "search": "The learned potential PET-MAD relaxed 56 starts, and then 32 changes to the lowest. The starts brought the free molecule down onto the layer or into a hole in it, or took its poses from the clean face, so a lower form may lie behind a barrier. Another learned potential relaxed the lowest again. DFT relaxed 5 of the proposed structures.", "reaction": "SiH3CH3(g) → SiH3CH3*", "its_energy_eV": {"covered": {"rev-vdW-DF2": -0.33, "r²SCAN+rVV10": -0.31, "optB88-vdW": -0.42, "RPBE": 0.14, "range": "0.56 eV, 187% of their mean size (0.11 eV without RPBE)", "signs": "differ, but only by RPBE's"}, "clean": {"rev-vdW-DF2": -0.28, "r²SCAN+rVV10": -0.28, "optB88-vdW": -0.35, "RPBE": 0.14}}, "rise_from_the_clean_face_eV": {"rev-vdW-DF2": -0.05, "r²SCAN+rVV10": -0.04, "optB88-vdW": -0.08, "RPBE": 0.0, "range": "0.08 eV, of values near zero (0.04 eV without RPBE)", "signs": "too near zero to tell"}, "in_rev-vdW-DF2": {"bonded": "it lies clear of the slab", "bonded_on_the_clean_face": "no bond to the slab", "bonds_to_the_slab_Å": "none, and the nearest contact is 3.07 Å", "own_bonds_Å": {"C1–H2": 1.1, "C1–H3": 1.1, "C1–H4": 1.1, "C1–Si5": 1.88, "Si5–H6": 1.5, "Si5–H7": 1.5, "Si5–H8": 1.5}, "bader_charge_e": -0.03, "bader_charges_e": {"C1": -0.72, "H2": 0.01, "H3": 0.01, "H4": 0.01, "Si5": 2.66, "H6": -0.66, "H7": -0.67, "H8": -0.67}, "work_function_eV": {"the_layer_alone": 4.33, "with_it": 4.33}, "wavenumbers_cm-1": "32 40 54 57 70 95 201 502 508 681 851 855 904 916 927 1239 1405 1408 2127 2142 2145 2935 3010 3019", "to_the_nearest_spectators_Å": ["H6–F(l) 2.97", "Si5–F(l) 3.96"], "structure_Å": "C1 0.00 0.00 3.51; H2 0.37 -0.56 2.64; H3 0.39 1.03 3.45; H4 0.40 -0.47 4.42; Si5 -1.88 0.00 3.54; H6 -2.41 -1.39 3.55; H7 -2.38 0.70 4.76; H8 -2.44 0.70 2.34; F(l) -5.12 -2.44 2.96; F(l) -0.36 -3.61 2.95"}, "run_times": ["a search for a fragment's layers with the learned potential PET-MAD (144 atoms): 3,262 s on 16 vCPUs (AMD EPYC).", "anneals by molecular dynamics, and relaxations with a learned potential, and not DFT (116 atoms): 118 s on one shared H100.", "relaxations with a learned potential, and not DFT, 2 runs (116 to 124 atoms): 2 s each on one shared H100.", "rev-vdW-DF2 relaxation of a slab in our DFT code, 9 runs (116 to 124 atoms): 98 to 398 s each on 16 vCPUs (AMD EPYC, Intel Xeon).", "rev-vdW-DF2 single point on a slab in our DFT code, with a search for lower electronic states, 4 runs (116 to 124 atoms): 29 to 893 s each on 16 vCPUs (AMD EPYC, Intel Xeon).", "a search for a fragment's poses with the learned potential PET-MAD (116 atoms): 370 s on 16 vCPUs (AMD EPYC).", "a search for a fragment's poses among spectators with the learned potential PET-MAD (124 atoms): 462 s on 16 vCPUs (AMD EPYC).", "r²SCAN+rVV10 single point on a slab in our DFT code, with a search for lower electronic states, 2 runs (116 to 124 atoms): 179 to 373 s each on 16 vCPUs (AMD EPYC, Intel Xeon).", "optB88-vdW single point on a slab in our DFT code, with a search for lower electronic states, 2 runs (116 to 124 atoms): 109 to 123 s each on 16 vCPUs (Intel Xeon).", "RPBE single point on a slab in our DFT code, with a search for lower electronic states, 2 runs (116 to 124 atoms): 60 to 116 s each on 16 vCPUs (AMD EPYC, Intel Xeon).", "rev-vdW-DF2 force constants of an adsorbate by finite differences in our DFT code, 2 runs (124 atoms): 637 to 1,084 s each on 16 vCPUs (Intel Xeon)."]}